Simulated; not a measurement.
{"formula": "CrNi9Ga2", "space_group": "P4/mmm", "property": "plasma frequency and Fermi velocity", "method": {"name": "r²SCAN", "program": "The DFT code and BoltzTraP2 26.3.1", "known_error": "In our tests on 28 metals, its plasma frequencies missed the measured ones by 13% in the median and were mostly too high, most of all in the magnets Fe and FeSn, at 1.7 and 2.6 times the measured."}, "notes": ["BoltzTraP2 interpolated the bands from 3645 irreducible k-points. The sums over the Fermi surface are at 300 K, without spin–orbit coupling. The plasma frequency is Drude's, unscreened. All electrons are taken to have one mean free path λ, which isn't calculated. Correlations that make electrons heavier are left out.", "These are the figures of the magnetic order that is given, and can change much with that order.", "The remaining notes are on the crystal's structure and ground state.", "r²SCAN puts the magnetic metals Cr, Fe and Co too low in energy beside many of their compounds, so one that has been made can seem unstable, most of all where that element is among its competing phases.", "r²SCAN can give a metal moments that are too large, or that the real one lacks, and can choose the wrong order."], "structure": {"cell": {"a": 3.534, "c": 10.55}, "sites": [["Cr", "1a", 0, 0, 0], ["Ni", "1c", 0.5, 0.5, 0], ["Ni", "2e", 0, 0.5, 0.5], ["Ni", "2h", 0.5, 0.5, 0.3326], ["Ni", "4i", 0, 0.5, 0.1642], ["Ga", "2g", 0, 0, 0.3339]], "relaxed_in": "r²SCAN", "starting_structure": "a calculated one, made by putting other elements into a structure from the Materials Project or the Crystallography Open Database and relaxing it with the learned potential PET-OMat"}, "values": {"plasma_frequency_eV": 2.36, "rms_fermi_velocity_1e5_m_per_s": 1.64, "resistivity_times_mean_free_path_1e-16_ohm_m2": 17.6, "lowest_plasma_frequency_eV": 1.7, "highest_plasma_frequency_eV": 2.62, "resistivity_times_mean_free_path_along_best_axis_1e-16_ohm_m2": 14.2, "resistivity_times_mean_free_path_along_worst_axis_1e-16_ohm_m2": 33.4, "spin_polarisation_of_current_percent": 1}, "ground_state": {"method": "r²SCAN", "program": "dft", "energy_above_hull_meV_per_atom": 4, "magnetic_order": "ferrimagnetic"}, "notes_on_the_results": {"notes": ["The plasma frequency is 2.62 eV in the ab plane and 1.70 along c, with a root mean square of 2.36.", "The resistivity times λ is 14.2 × 10⁻¹⁶ Ω m² in the ab plane and 33.4 along c, with a harmonic mean of 17.6.", "The mean plasma frequency is 1.68 eV for the majority spin and 1.65 eV for the minority spin, which add in squares. In these sums the two spins have 0.20 and 0.68 states per eV and atom, with root-mean-square velocities of 2.46 and 1.30 × 10⁵ m/s. With one relaxation time, the current's spin polarisation is 1%, in favour of the majority spin."]}, "run_times": {"this_property": ["r²SCAN single point with band energies, 42 runs (24 atoms, 392 k-points, spin-polarised): from 66 s (bands at 56 k-points) to 2.2 min (bands at 203 k-points) on 16 vCPUs, summing to 75 min.", "BoltzTraP2, band interpolation and Boltzmann transport, 5 runs (24 atoms): from 9 s (45 bands, 56 irreducible k-points) to 31 s (47 bands, 1,330 irreducible k-points) on 4 vCPUs (AMD EPYC), summing to 74 s.", "BoltzTraP2, band interpolation and Boltzmann transport (24 atoms, 47 bands, 3,645 irreducible k-points): 97 s on 32 vCPUs (AMD EPYC).", "Together these used 21 vCPU-hours."]}}